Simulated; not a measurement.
{"formula": "LiAcO2", "space_group": "Cmcm", "property": "spin–orbit splittings at the band edges", "method": {"name": "r²SCAN with spin–orbit coupling", "program": "dft", "known_error": "In our tests on 11 semiconductors with no atom heavier than tellurium, r²SCAN's split-off energies were typically 5% under the measured ones (in Carrier and Wei, arXiv:cond-mat/0403409), while its gaps are usually too narrow, and its spin splittings have had only one test against measurement (Sakano et al., arXiv:1205.3005)."}, "notes": ["The bands, and so the gap, were made self-consistent with spin–orbit coupling, with no atom moved.", "The crystal has an inversion, which with time reversal keeps every level twofold, so no band's spins are split.", "Coordinates of k are in the reciprocal axes of the conventional cell.", "The remaining notes are on the crystal's structure and ground state.", "The gap in r²SCAN is typically 20 to 30% too narrow, by our tests."], "structure": {"cell": {"a": 3.53, "b": 11.077, "c": 5.58}, "sites": [["Li", "4c", 0, 0.1105, 0.25], ["Ac", "4c", 0, 0.3763, 0.25], ["O", "4a", 0, 0, 0], ["O", "4c", 0, 0.7092, 0.25]], "relaxed_in": "r²SCAN", "starting_structure": "a calculated one from the Alexandria database"}, "values": {"r²SCAN_gap_without_the_coupling_eV": 3.21, "r²SCAN_gap_with_the_coupling_eV": 3.12, "valence_top_at": "zone-boundary point k = (0.5, 0.5, 0)", "conduction_bottom_at": "zone-boundary point k = (0, 1, 0)", "valence_spin_splitting_meV": 0, "valence_spin_splitting_coefficient_α_eV_Å": 0, "conduction_spin_splitting_meV": 0, "conduction_spin_splitting_coefficient_α_eV_Å": 0}, "ground_state": {"method": "r²SCAN", "program": "dft", "energy_above_hull_meV_per_atom": 25, "magnetic_order": "none"}, "notes_on_the_results": {"notes": ["Without the coupling, neither edge is a threefold level that lies clear of the other bands, so no split-off energy is given."]}, "run_times": {"this_property": ["r²SCAN+SOC single point with band energies (8 atoms, 80 k-points, with a search for the band edges over many further k-points): 85 s on 16 vCPUs (Intel Xeon)."]}}